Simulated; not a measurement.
{"fragment": "Ru(acac)", "formula": "RuC5H7O2", "abbreviations": {"acac": "acetylacetonate, C5H7O2"}, "face": "RuAl(110)", "about": "Part of a network of reactions for the thermal atomic layer deposition of RuAl on itself. The slab was cut from the crystal at rev-vdW-DF2's lattice (a = 2.993 Å), and is 6.3 Å thick, with its lowest 50% of atoms held and Al and Ru outermost. In rev-vdW-DF2 its surface energy is 42% above that of the lowest face that was tried, (100), at chemical potentials midway between those of the film's equilibria with its two neighbouring solids. In rev-vdW-DF2's tests of this slab with Cl, CO and an adatom, a finer k-mesh than the energies' moved an energy of adsorption by up to 0.007 eV (0.4%), a wider cell (where the site was the same) by 0.01 eV (0.6%), and more held layers by 0.05 eV (2.7%), where the percentages are of those energies' mean size. The clean slab has no moment in rev-vdW-DF2, but r²SCAN+rVV10 has a magnetic state that is 1 meV an atom lower, which isn't used.", "method": "Plane-wave PAW DFT. rev-vdW-DF2 made the structures and vibrations, from starts that learned potentials proposed, and r²SCAN+rVV10, optB88-vdW and RPBE are single points on those structures. optB88-vdW is close kin to rev-vdW-DF2, so their agreement shows little, and RPBE has no dispersion, so it binds large fragments too weakly. A star marks what is adsorbed. Each fragment is alone in its cell on a clean face, where a film that grows is crowded and rough. Energies are electronic, with no zero-point energy unless they say so. The slab is Al32Ru32, with its lowest 32 atoms held, in a cell of 1.01 nm² by 25 Å, with a dipole correction. Its k-mesh is 2×2 shifted for structures and 3×3 for energies, which are extrapolated from a Gaussian smearing of 0.2 eV. Each energy had a search for lower electronic states. rev-vdW-DF2's also tested for a magnet, and the other methods have spin only where it found one. Free molecules and solids were relaxed in rev-vdW-DF2 too, in cells and meshes of their own, and each method has one cutoff for them and the slab. Atoms count as bonded within 1.22 times the sum of their covalent radii plus 0.1 Å, and hollows of different stacking aren't told apart. Wavenumbers are with the slab held still, so by the reduced mass the stretch of a bond to one of its atoms is too low, by up to about half where that atom is much the lighter.", "search": "The learned potential PET-MAD relaxed 112 starts, which were made by docking it at random sites. It then tried 96 changes to the lowest. Another learned potential relaxed 144 more starts. DFT relaxed 5 of the proposed structures.", "known_errors": ["Against 9 binding energies of H, O and small molecules on Ru, Rh and Ir, derived from measurements, the mean absolute error was 0.33 eV (29% of the mean size) in rev-vdW-DF2, 0.49 (43%) in r²SCAN+rVV10, 0.33 (29%) in optB88-vdW and 0.29 (25%) in RPBE. In rev-vdW-DF2, all of them were too strong. RPBE's error is mostly that of NH₃ and two alkanes, which it binds too weakly or not at all. In rev-vdW-DF2, 7 differences between them of over 0.2 eV (0.61 on average) were 25% off, and 100% had the right sign. So rev-vdW-DF2 missed our pass mark (0.2 eV and 25%, with differences under 50% off and 85% right in sign). Trends between faces are barely tested. No measured case had a halogen, a precursor or a large ligand, or was on Mo or a compound.", "In all 26 whole reactions that were checked against tabulated enthalpies (of metal halides, carbonyls and RuO₄), all four methods put the way from the gaseous precursor to the film too far uphill, by a mean 1.6 to 1.9 eV a molecule (47% to 57% of the mean size). Their spread doesn't show this error, and how it's shared among the steps is unknown.", "A random 75 early fragments were searched again, about three times as hard and from another seed. In rev-vdW-DF2 that found a state over 0.1 eV lower (3% of a mean formation energy) in 6 of them, by at most 0.8 eV. The larger ones among them had had about 50 to 65 starts on PET-MAD, where later ones have 112."], "first_starts_that_became_something_else_on_PET-MAD": {"Ru(CH3C(O)CC(CH3)O)* + H*": 4, "RuO(CH3CCC(CH3)O)* + H*": 2, "RuH(CH3C(O)CC(CH3)O)*": 2, "RuH(CH3C(C)O)(CH3CO)*": 1, "others": 3}, "formation_energy_eV": {"reaction": "Ru(solid) + 5 CH4(g) + 2 H2O(g) → Ru(acac)* + 8.5 H2(g)", "rev-vdW-DF2": 4.94, "r²SCAN+rVV10": 5.47, "optB88-vdW": 4.76, "RPBE": 7.25, "range": "2.49 eV, 44% of their mean size (0.71 eV without RPBE)", "signs": "agree"}, "in_rev-vdW-DF2": {"bonded": "Ru to 2 Al and 2 Ru; C to 1 Ru (×2); O to 2 Al and 1 Ru", "bonds_to_the_slab_Å": {"Ru1–Ru(s)": [2.33, 2.37], "Ru1–Al(s)": [2.53, 2.79], "C6–Ru(s)": [2.14], "O7–Al(s)": [2.08, 2.18], "O7–Ru(s)": [2.17], "C8–Ru(s)": [2.29]}, "own_bonds_Å": {"C2–C6": 1.51, "C6–O7": 1.38, "C6–C8": 1.49, "C8–C10": 1.44, "C10–C11": 1.51, "Ru1–O15": 2.02, "C10–O15": 1.3}, "bader_charge_e": -1.41, "bader_charges_e": {"Ru1": -0.2, "C2": 0.03, "C6": 0.42, "O7": -1.26, "C8": -0.14, "C10": 0.69, "C11": 0.02, "O15": -1.12}, "work_function_eV": {"clean": 4.91, "with_it": 4.16}, "d_band_centre_of_the_bonded_atoms_when_clean_eV": -0.83, "largest_move_of_a_slab_atom_Å": 0.18, "wavenumbers_cm-1": "73 86 110 115 141 145 187 194 199 210 245 258 276 375 391 414 488 508 568 628 762 815 889 946 988 1000 1007 1114 1172 1197 1329 1343 1344 1372 1408 1415 1420 1433 2902 2932 2987 2994 3004 3024 3045", "poses_and_their_eV_above_it_on_the_structures_mesh": [["Ru to 2 Al and 2 Ru; C to 1 Ru (×2); O to 2 Al and 1 Ru", 0.0], ["Ru to 2 Al and 2 Ru; C to 1 Ru (×2); O to 1 Al and 1 Ru", 0.09], ["Ru to 2 Al and 2 Ru; C to 1 Ru; C to 1 Al and 1 Ru; H to 1 Ru; O to 1 Al", 0.12], ["Ru to 2 Al and 2 Ru; C to 1 Ru (×2); O to 1 Al and 1 Ru", 0.13]], "structure_Å": "Ru1 0.00 0.00 1.62; C2 -2.39 4.00 3.12; H3 -1.99 3.53 4.04; H4 -1.75 4.85 2.84; H5 -3.40 4.38 3.34; C6 -2.44 2.97 2.02; O7 -1.23 2.66 1.43; C8 -3.31 1.77 2.22; H9 -4.31 2.03 2.61; C10 -2.80 0.57 2.82; C11 -3.74 -0.36 3.55; H12 -3.53 -1.40 3.28; H13 -3.55 -0.26 4.63; H14 -4.79 -0.13 3.34; O15 -1.55 0.24 2.89; Al(s) -1.54 1.19 0.00; Al(s) 1.95 -1.32 0.13; Ru(s) -0.72 -1.41 -0.08; Ru(s) 1.17 1.20 -0.05; Ru(s) -2.52 3.65 -0.01; Al(s) 0.16 3.64 0.06; Ru(s) -4.08 1.19 0.14"}, "run_times": ["a search for a fragment's poses with the learned potential PET-MAD (79 atoms): 822 s on 16 vCPUs (Intel Xeon).", "relaxations with a learned potential, and not DFT (79 atoms): 34 s on one shared H100.", "rev-vdW-DF2 relaxation of a slab, 6 runs (64 to 79 atoms): 22 to 577 s each on 16 vCPUs (AMD EPYC, Intel Xeon).", "rev-vdW-DF2 single point on a slab, with a search for lower electronic states, 4 runs (64 to 79 atoms): 15 to 615 s each on 16 vCPUs (AMD EPYC, Intel Xeon).", "r²SCAN+rVV10 single point on a slab, with a search for lower electronic states, 2 runs (64 to 79 atoms): 149 to 202 s each on 16 vCPUs (Intel Xeon).", "optB88-vdW single point on a slab, with a search for lower electronic states, 2 runs (64 to 79 atoms): 29 to 108 s each on 16 vCPUs (AMD EPYC, Intel Xeon).", "RPBE single point on a slab, with a search for lower electronic states, 2 runs (64 to 79 atoms): 24 to 30 s each on 16 vCPUs (AMD EPYC).", "rev-vdW-DF2 force constants of an adsorbate by finite differences in the DFT code, 3 runs (79 atoms): 369 to 664 s each on 16 vCPUs (AMD EPYC, Intel Xeon)."]}